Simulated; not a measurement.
{"formula": "SnBr4", "space_group": "P2_1/c", "property": "band gap", "method": {"name": "HSE06, without phonons or spin–orbit coupling, but for the values that name the coupling", "program": "dft", "known_error": ""}, "notes": ["The change that spin–orbit coupling makes to the gap is from HSE06 made self-consistent with it."], "structure": {"cell": {"a": 10.202, "b": 6.887, "c": 10.314, "beta": 101.89}, "sites": [["Sn", "4e", 0.2528, 0.08, 0.1292], ["Br", "4e", 0.0632, 0.5879, 0.6932], ["Br", "4e", 0.187, 0.0842, 0.5676], ["Br", "4e", 0.3126, 0.5907, 0.4409], ["Br", "4e", 0.4445, 0.0767, 0.3178]], "relaxed_in": "r²SCAN+rVV10", "starting_structure": "a measured one from the Crystallography Open Database"}, "values": {"band_gap_eV": 3.65, "gap_type": "direct", "valence_top_at": "Γ", "conduction_bottom_at": "Γ", "least_direct_gap_eV": 3.65, "band_gap_with_spin_orbit_eV": 3.49, "least_direct_gap_with_spin_orbit_eV": 3.49}, "ground_state": {"method": "r²SCAN+rVV10", "program": "dft", "energy_above_hull_meV_per_atom": 0, "band_gap_eV": 2.9, "band_gap_with_spin_orbit_eV": 2.76, "magnetic_order": "none"}, "notes_on_the_results": {"notes": ["The remaining notes are on the crystal's structure and ground state.", "Its volume ends 9% smaller than in the measured structure from which it began. The calculation leaves out thermal and zero-point expansion."]}, "run_times": {"this_property": ["HSE06 single point with band energies (20 atoms, 18 k-points, bands at 6 k-points): 31 s on 32 vCPUs (AMD EPYC).", "HSE06 single point (20 atoms, 8 k-points): 15 s on 32 vCPUs (AMD EPYC).", "HSE06+SOC single point (20 atoms, 8 k-points): 61 s on 32 vCPUs (AMD EPYC).", "Together these used 57 vCPU-minutes."]}}